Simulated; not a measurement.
{"formula": "AcTeF", "space_group": "P6_3/mmc", "property": "electric field gradients and quadrupole couplings", "method": {"name": "r²SCAN+rVV10", "program": "dft", "known_error": "In our tests on 74 crystals, 83 quadrupole couplings of various elements lay typically 10% from the measured ones, and within 25% four times in five, though small ones can be far off."}, "notes": ["The gradients are for atoms at rest. Vzz is the tensor's principal value of largest size.", "Spin–orbit coupling is left out, which can move the gradients at and beside Te. In our tests it moved some heavy elements' by next to nothing, and Bi's in Bi₂Se₃ by over half.", "We haven't compared a gradient at Ac with measurement, so the known error doesn't cover it.", "The remaining notes are on the crystal's structure and ground state.", "The gap in r²SCAN+rVV10 is typically 20 to 30% too narrow, by our tests.", "With spin–orbit coupling a gap in r²SCAN+rVV10 is usually too narrow, so it needn't be nearer the real one than the gap without."], "structure": {"cell": {"a": 4.44, "c": 9.213}, "sites": [["Ac", "2c", "1/3", "2/3", 0.25], ["Te", "2a", 0, 0, 0], ["F", "2d", "1/3", "2/3", 0.75]], "relaxed_in": "r²SCAN+rVV10", "starting_structure": "a calculated one from the Alexandria database"}, "values": {"sites": {"Ac": {"Vzz_1e21_V_per_m2": 23.4, "asymmetry": 0.0, "Vzz_axis": "along c"}, "Te": {"Vzz_1e21_V_per_m2": 8.56, "asymmetry": 0.0}, "F": {"Vzz_1e21_V_per_m2": -4.72, "asymmetry": 0.0}}}, "ground_state": {"method": "r²SCAN+rVV10", "program": "dft", "energy_above_hull_meV_per_atom": 0, "magnetic_order": "none"}, "run_times": {"this_property": ["r²SCAN+rVV10 single point with electric field gradients (6 atoms, 324 k-points): 20 s on 4 vCPUs (Intel Xeon)."]}}